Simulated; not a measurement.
{"formula": "SrAl2O4", "space_group": "P6_122", "property": "Pockels effect", "method": {"name": "r²SCAN perturbation theory for χ⁽²⁾, the Raman tensors, the Born charges and the vibrations at Γ, in a clamped cell at 0 K and at low optical frequency", "program": "The DFT code, with our own scripts for combining those by Veithen, Gonze and Ghosez's formula", "known_error": "In our tests of χ⁽²⁾, from which the electrons' part follows, on 17 crystals with gaps over 1.5 eV in r²SCAN, a main entry was typically 15% from the one measured with infrared light and at worst 3 times it, in NaNO₂, and small entries were far rougher."}, "notes": ["The remaining notes are on the crystal's structure and ground state.", "The gap in r²SCAN is typically 20 to 30% too narrow, by our tests."], "caution": "Some of these results are doubtful; see the notes after them.", "structure": {"cell": {"a": 5.131, "c": 25.206}, "sites": [["Sr", "6b", -0.0018, -0.0036, 0.25], ["Al", "12c", 0.2931, 0.6427, 0.6487], ["O", "6a", 0.6616, 0, 0], ["O", "6b", 0.4201, 0.8402, 0.25], ["O", "12c", 0.0096, 0.3692, 0.1837]], "relaxed_in": "r²SCAN", "starting_structure": "a calculated one from the Alexandria database"}, "values": {"largest_r_pm_per_V": null, "largest_n3r_pm_per_V": null, "largest_n3r_over_the_permittivity_along_the_field_pm_per_V": null, "refractive_indices_for_light_polarised": {"across c": 1.663, "along c": 1.66}}, "measured": ["Measured on Sr(AlO2)2 (P21): refractive index 1.663 (at 589 nm, greatest principal value).", "Measured on Sr(AlO2)2 (P21): refractive index 1.649 (at 589 nm, least principal value)."], "ground_state": {"method": "r²SCAN", "program": "dft", "energy_above_hull_meV_per_atom": 11, "magnetic_order": "none"}, "notes_on_the_results": {"notes": ["No r is given. A vibration at Γ is imaginary, at 59i cm⁻¹, so in r²SCAN the crystal would distort, unless zero-point motion or heat holds it. The ions' response is given only at a minimum. That vibration's kinetic energy is 76% O and 19% Sr. Moving the atoms along the vibration at 59i cm⁻¹ would lower the space group to P6_1.", "The electrons' response keeps r²SCAN's own gap, which is about 4.6 eV on its k-mesh, though a mesh can miss the band edges. Symmetry forbids the electrons' part of r at low frequency.", "The remaining notes are on the crystal's structure and ground state.", "The crystal lies 11 meV per atom above another structure of this formula, a measured one (COD 2002284) in space group P2_1."]}, "run_times": {"this_property": ["r²SCAN DFPT Raman tensors and χ⁽²⁾ with their ground state (42 atoms, 9 k-points, 25-point k-mesh for the density and further k-points of its own for the field's response): 92 s on 16 vCPUs (AMD EPYC).", "r²SCAN DFPT Γ-point phonons, permittivity and Born charges with their ground state (42 atoms, 25 k-points, further k-points of its own for the field's response): 81 s on 16 vCPUs (AMD EPYC).", "Together these used 46 vCPU-minutes."]}}